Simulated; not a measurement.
{"formula": "AlTiNbO6", "space_group": "P4_2nm", "property": "surface energy and band edges", "of": {"face": "(1 0 0)", "termination": "3 O, with AlTiNb at 0.90 Å beneath it as cut"}, "method": {"name": "r²SCAN on a slab, with HSE06 for the band edges that are marked so", "program": "dft", "known_error": "In our tests on ten faces, ionisation energies were on average 0.4 eV off in HSE06 and 0.8 in r²SCAN, and up to 1.1 and 1.7 too low (MgO), and seven faces' affinities 0.3 and 0.4 eV off on average, and up to 0.9 and 1.2; the surface energy is untested."}, "notes": ["The cut breaks 4.9 Al–O (1.94 Å), 4.9 Nb–O (2.00 Å) and 4.9 Ti–O (1.97 Å) bonds per nm², for the two new faces together.", "The slab is bare and stoichiometric. A learned potential (PET-OMat) chose its cut and starting positions, from which r²SCAN relaxed it, with its middle held. A reconstruction may have been missed.", "The remaining notes are on the crystal's structure and ground state.", "The gap in r²SCAN is typically 20 to 30% too narrow, by our tests."], "caution": "Some of these results are doubtful; see the notes after them.", "structure": {"cell": {"a": 4.578, "c": 8.86}, "sites": [["Al", "2a", 0, 0, 0], ["Ti", "2a", 0, 0, 0.3308], ["Nb", "2a", 0, 0, 0.666], ["O", "4c", 0.1913, 0.1913, 0.1625], ["O", "4c", 0.1953, 0.1953, 0.8384], ["O", "4c", 0.2006, 0.2006, 0.4989]], "relaxed_in": "r²SCAN", "starting_structure": "a guess, made by putting other elements into a known structure and scaling its cell", "slab": {"atoms": 90, "thickness_A": 22.9, "surface_cell": {"a": 4.58, "b": 8.86, "gamma": 90.0}}}, "values": {"surface_energy_J_per_m2": 1.1, "ionisation_energy_eV": 7.87, "electron_affinity_eV": 5.51, "ionisation_energy_hse06_eV": 8.64, "electron_affinity_hse06_eV": 5.15, "gap_at_face_eV": 2.36, "tensile_surface_stress_averaged_over_directions_N_per_m": 0.2, "outer_atoms_move_out_from_slab_middle_A": {"O": {"least": 0.0, "greatest": 0.13}}}, "ground_state": {"method": "r²SCAN", "program": "dft", "energy_above_hull_meV_per_atom": 36, "magnetic_order": "none"}, "notes_on_the_results": {"notes": ["Relaxed in a learned potential, the crystal itself gains a little by distorting, which may have lowered this surface energy by up to 0.06 J/m²."]}, "run_times": {"this_property": ["The learned potential PET-OMat, first guess at the structure, which DFT may not use (18 atoms): 20 s on 4 vCPUs (AMD EPYC).", "The learned potential PET-OMat, screening and relaxations of candidate slabs, 4 runs (at most 128 atoms): from 2.0 min (1 face) to 9.2 min (13 faces) on 16 vCPUs (AMD EPYC), summing to 20 min.", "r²SCAN relaxation in a fixed cell, 4 runs (cell with vacuum): from 32 s (72 atoms, 6 k-points, 6 steps) to 83 s (108 atoms, 6 k-points, 8 steps) on 16 vCPUs (Intel Xeon), summing to 3.6 min.", "r²SCAN single point, 10 runs: from 24 s (54 atoms, 15 k-points, cell with vacuum) to 9.8 min (108 atoms, 60 k-points, cell with vacuum) on 16 vCPUs, summing to 24 min.", "r²SCAN single point, 6 runs: from 18 s (18 atoms, 96 k-points) to 63 s (72 atoms, 4 k-points, cell with vacuum) on 4 vCPUs (Intel Xeon), summing to 3.3 min.", "r²SCAN single point with band energies, 2 runs (cell with vacuum): 1.9 min (108 atoms, 12 k-points, bands at 16 k-points) and 3.7 min (90 atoms, 15 k-points, bands at 29 k-points) on 16 vCPUs (Intel Xeon).", "r²SCAN single point with band energies (18 atoms, 75 k-points, bands at 1 k-point): 14 s on 4 vCPUs (Intel Xeon).", "HSE06 single point with band energies (18 atoms, 75 k-points, bands at 1 k-point): 37 s on 16 vCPUs (Intel Xeon).", "HSE06 single point, 2 runs (cell with vacuum): 2.0 min (54 atoms, 6 k-points) and 2.2 min (72 atoms, 4 k-points) on 16 vCPUs (Intel Xeon).", "Together these used 16 vCPU-hours.", "These runs were for 4 cuts of its faces together."]}}